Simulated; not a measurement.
{"formula": "BiF3", "space_group": "P-3c1", "property": "band gap under pressure", "method": {"name": "r²SCAN, from cells of slightly less and more volume with the shape and atoms relaxed, at 0 K", "program": "dft", "known_error": "In our tests of r²SCAN on nine mostly stiff crystals without moments, the gap's dE/d ln V was on average 1.0 eV from the measured one and its dE/dP 7 meV per GPa, though a soft crystal's error per GPa can be many times that."}, "notes": ["The slopes leave out spin–orbit coupling, which can change them.", "The remaining notes are on the crystal's structure and ground state.", "Without spin–orbit coupling, the gap in r²SCAN of a compound of Pb, Bi or Po can be far wider than the real one, as it is in PbTe and Bi₂Te₃.", "With spin–orbit coupling a gap in r²SCAN is usually too narrow, so it needn't be nearer the real one than the gap without."], "caution": "Some of these results are doubtful; see the notes after them.", "structure": {"cell": {"a": 7.042, "c": 7.173}, "sites": [["Bi", "6f", 0.3456, 0, 0.25], ["F", "2a", 0, 0, 0.25], ["F", "4d", "1/3", "2/3", 0.1811], ["F", "12g", 0.0644, 0.3749, 0.9203]], "relaxed_in": "r²SCAN", "starting_structure": "a calculated one from the Materials Cloud three-dimensional crystals database, as copied in the data set Massive Atomic Diversity"}, "values": {"gap_slope_with_pressure_meV_per_GPa": 26.2, "gap_slope_with_log_volume_eV": -3.22, "least_direct_gap_slope_with_log_volume_eV": -3.5, "hydrostatic_bulk_modulus_GPa": 123}, "ground_state": {"method": "r²SCAN", "program": "dft", "energy_above_hull_meV_per_atom": 11, "band_gap_eV": 5.93, "band_gap_with_spin_orbit_eV": 4.8, "magnetic_order": "none"}, "notes_on_the_results": {"notes": ["With 2% less and more volume (steps of 0.02 in ln V), and the shape and atoms relaxed, the pressure changes by +2.57 and −2.33 GPa, which is a bulk modulus of 123 GPa. Each 1% of volume changes a by 0.35% and c by 0.30%.", "The r²SCAN gap changes by +64 meV when squeezed and by −65 meV when stretched, so dE/d ln V is −3.22 eV and dE/dP is 26.2 meV per GPa.", "The least direct gap changes by +67 meV when squeezed and by −73 meV when stretched, so its dE/d ln V is −3.50 eV and its dE/dP is 28.5 meV per GPa.", "Its elastic constants didn't settle whether the structure is mechanically stable, and these results are for it with its symmetry kept.", "The remaining notes are on the crystal's structure and ground state.", "The crystal lies 11 meV per atom above another structure of this formula, in space group Pnma."]}, "run_times": {"this_property": ["r²SCAN relaxation in a fixed cell, 5 runs (24 atoms, 144 k-points): from 10 s (1 step) to 21 s (5 steps) on 16 vCPUs (AMD EPYC), summing to 79 s.", "r²SCAN single point with band energies (24 atoms, 48 k-points, bands at 18 k-points): 23 s on 4 vCPUs (AMD EPYC).", "r²SCAN single point with band energies, 2 runs (24 atoms, 48 k-points, bands at 24 k-points): 7 to 9 s each on 16 vCPUs (AMD EPYC).", "Together these used 27 vCPU-minutes."]}}